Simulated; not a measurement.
{"formula": "LiGdF4", "space_group": "I4_1/a", "property": "the elastic constants, and the bulk, shear and Young's moduli", "method": {"name": "small strains, starting from the crystal as relaxed in r²SCAN+D4", "program": "our DFT code", "run_in": "r²SCAN+D4", "as_run": ["Our DFT code strained the relaxed crystal, in r²SCAN+D4."], "in_general": "The cell is strained slightly along each independent direction, its atoms are relaxed, and the elastic constants are read from the stresses, in the ground state's own method and magnetic order. The moduli are Hill's means for a dense polycrystal at 0 K. They say how a perfect crystal gives at first, and nothing of when it yields or breaks. Our DFT code, VASP or ABINIT gives the forces and stresses, and our own scripts fit the constants to them. Outside our DFT code they also relax the atoms, and they correct VASP's stress for its cutoff."}, "notes": ["Our DFT code strained the relaxed crystal, in r²SCAN+D4."], "values": {"bulk_modulus_in_GPa": 85, "shear_modulus_in_GPa": 32, "Young's_modulus_in_GPa": 85}, "structure": {"origin_choice": 2, "cell": {"a": 5.192, "c": 10.946}, "sites": [["Li", "4a", 0, 0.25, 0.125], ["Gd", "4b", 0, 0.25, 0.625], ["F", "16f", 0.1601, 0.0276, 0.7945]], "relaxed_in": "r²SCAN+D4", "starting_structure": "a calculated one, made by putting other elements into a structure from the Materials Project or the Crystallography Open Database and relaxing it with the learned potential PET-OMat"}, "notes_on_the_results": {"notes": ["Elastic constants in GPa (atoms relaxed under strains of about 1%, x along a and y in the plane of a and b): C₁₁ = 118, C₁₂ = 58.1, C₁₃ = 66.0, C₃₃ = 164, C₄₄ = 38.6, C₆₆ = 24.6, C₁₆ = 12.8.", "A polycrystal, by Hill's mean: bulk modulus 85.4 GPa, shear modulus 31.7 GPa, Young's modulus 84.6 GPa, Poisson's ratio 0.33.", "A scan of these strained cells with the program dftd4 found no sharp step in D4."]}, "run_times": {"this_calculation": ["Our DFT code, r²SCAN+D4 relaxation in a fixed cell for the elastic constants, 5 runs (12 atoms, 128 k-points, spin-polarised): from 9 s (1 step) to 32 s (4 steps) on 16 vCPUs, summing to 1.9 min.", "dftd4, D4 dispersion coefficients under strain (12 atoms): 1 s on 4 vCPUs (AMD EPYC).", "Together these used 30 vCPU-minutes."]}}